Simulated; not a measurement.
{"formula": "AsSe5", "space_group": "Cm", "property": "plasma frequency and Fermi velocity", "method": {"name": "r²SCAN+rVV10", "program": "The DFT code and BoltzTraP2 26.3.1", "known_error": "In our tests on 28 metals, its plasma frequencies missed the measured ones by 13% in the median and were mostly too high, most of all in the magnets Fe and FeSn, at 1.7 and 2.6 times the measured."}, "notes": ["BoltzTraP2 interpolated the bands from 431 irreducible k-points. The sums over the Fermi surface are at 300 K, without spin–orbit coupling. The plasma frequency is Drude's, unscreened. All electrons are taken to have one mean free path λ, which isn't calculated. Correlations that make electrons heavier are left out."], "structure": {"cell": {"a": 12.723, "b": 3.59, "c": 7.722, "beta": 123.43}, "sites": [["As", "2a", 0, 0, 0], ["Se", "2a", 0.1603, 0, 0.9146], ["Se", "2a", 0.3661, 0, 0.7523], ["Se", "2a", 0.4876, 0, 0.4335], ["Se", "2a", 0.6358, 0, 0.3472], ["Se", "2a", 0.8199, 0, 0.1786]], "relaxed_in": "r²SCAN+rVV10", "starting_structure": "a calculated one from the Alexandria database"}, "values": {"plasma_frequency_eV": 2.88, "rms_fermi_velocity_1e5_m_per_s": 5.79, "resistivity_times_mean_free_path_1e-16_ohm_m2": 36.1, "lowest_plasma_frequency_eV": 1.2, "highest_plasma_frequency_eV": 4.07, "resistivity_times_mean_free_path_along_best_axis_1e-16_ohm_m2": 18.1, "resistivity_times_mean_free_path_along_worst_axis_1e-16_ohm_m2": 187}, "ground_state": {"method": "r²SCAN+rVV10", "program": "dft", "energy_above_hull_meV_per_atom": 87, "magnetic_order": "none"}, "notes_on_the_results": {"notes": ["The plasma frequency is 4.07 eV along b, 2.62 at 25° from [101] and 1.20 at 7° from [10−1], with a root mean square of 2.88. On their own k-mesh, these sums have 0.23 states per eV and atom at the Fermi level.", "The resistivity times λ is 18.1 × 10⁻¹⁶ Ω m² along b, 44.6 at 26° from the normal to the ab plane and 187 at 5° from [10−1], with a harmonic mean of 36.1."]}, "run_times": {"this_property": ["r²SCAN+rVV10 single point with band energies, 3 runs (6 atoms, 288 k-points): from 9 s (bands at 148 k-points) to 19 s (bands at 431 k-points) on 16 vCPUs (AMD EPYC), summing to 44 s.", "BoltzTraP2, band interpolation and Boltzmann transport, 2 runs (6 atoms, 3 bands): 3 s (148 irreducible k-points) and 4 s (431 irreducible k-points) on 4 vCPUs (AMD EPYC).", "Together these used 12 vCPU-minutes."]}}